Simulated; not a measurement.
{"formula": "KRuCl6", "space_group": "R-3", "property": "effective masses", "method": {"name": "r²SCAN+rVV10 without spin–orbit coupling or phonons, as the bare bands' conductivity masses, averaged over each edge's carriers at 300 K", "program": "The DFT code and BoltzTraP2 26.3.1"}, "notes": ["A carrier's mass is the harmonic mean over directions.", "The distance to the next band is the least at one k-point, among the states within 0.1 eV of the edge.", "Spin–orbit coupling splits a degenerate valence top, and can make the holes' density-of-states mass lighter.", "The moments are held in their order, which a real crystal may have lost at 300 K. Another order, even of nearly the same energy, can halve or double a heavy mass.", "The remaining notes are on the crystal's structure and ground state.", "Without a U, the gap in r²SCAN+rVV10 of a compound with moments on an open d shell can be several times too narrow.", "r²SCAN+rVV10 can choose the wrong magnetic order, or give one to a crystal that really has none."], "caution": "Some of these results are doubtful; see the notes after them.", "structure": {"cell": {"a": 9.122, "c": 8.176}, "sites": [["K", "3a", 0, 0, 0], ["Ru", "3b", 0, 0, 0.5], ["Cl", "18f", 0.0533, 0.2264, 0.6643]], "relaxed_in": "r²SCAN+rVV10", "starting_structure": "a calculated one, made by putting other elements into a structure from the Materials Project or the Crystallography Open Database and relaxing it with the learned potential PET-OMat"}, "values": {"electron_mass_mₑ": 6.5, "electron_masses_by_direction_mₑ": {"in the ab plane": 6.5, "along c": 6.5}, "electron_density_of_states_mass_mₑ": 8.0, "effective_density_of_conduction_states_at_300_K_per_cm3": 5.6e+20, "distance_to_the_next_conduction_band_of_its_spin_eV": 0.0, "hole_mass_mₑ": 4.5, "hole_masses_by_direction_mₑ": {"in the ab plane": 3.9, "along c": 6.5}, "hole_density_of_states_mass_mₑ": 11, "effective_density_of_valence_states_at_300_K_per_cm3": 9e+20, "distance_to_the_next_valence_band_of_its_spin_eV": 0.0}, "ground_state": {"method": "r²SCAN+rVV10", "program": "dft", "energy_above_hull_meV_per_atom": 1, "magnetic_order": "antiferromagnetic"}, "notes_on_the_results": {"notes": ["Two bands of one spin meet at the valence top, to within 5 meV.", "The gap of these bands, 0.96 eV, is well under HSE06's, 1.81, so their edges may be other states than the real ones, or have other shapes.", "The magnetic cell is twice as large as the crystal's primitive cell. That folds the bands, so the next band can be the same one, brought from another wavevector.", "The remaining notes are on the crystal's structure and ground state.", "The ground state leaves out spin–orbit coupling, which is strong on Ru, and can change or remove the moments, and with them the order and any gap."], "on_the_method": {"known_error": "We have no test on magnets or on bands as narrow as its electrons' and holes', whose masses depend strongly on the functional, and whose real carriers often hop as small polarons."}}, "run_times": {"this_property": ["r²SCAN+rVV10 single point with band energies, 6 runs (16 atoms, 5×5×5 k-mesh, spin-polarised): from 17 s (bands at 30 k-points) to 2.2 min (bands at 320 k-points) on 16 vCPUs (Intel Xeon), summing to 6.1 min.", "BoltzTraP2, band interpolation and Boltzmann transport (16 atoms, 20 bands, 487 irreducible k-points): 7 s on 4 vCPUs (Intel Xeon).", "Together these used 98 vCPU-minutes."]}}